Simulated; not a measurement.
{"formula": "CsVO3", "space_group": "Pbcm", "property": "band gap", "method": {"name": "HSE06, without phonons or spin–orbit coupling, but for the values that name the coupling", "program": "dft"}, "notes": ["HSE06's band edges were sought on its k-mesh, at points where the ground state's bands lie at or near their edges, and where its own levels pointed to a narrower gap. So a place that symmetry doesn't fix is usually taken from those bands, and is only rough.", "Coordinates of k are in the reciprocal axes of the conventional cell."], "caution": "The crystal's structure or ground state is in some doubt; see the notes after the results.", "structure": {"cell": {"a": 5.458, "b": 12.305, "c": 5.783}, "sites": [["Cs", "4d", 0.0859, 0.0977, 0.25], ["V", "4d", 0.4494, 0.8279, 0.25], ["O", "4c", 0.4588, 0.25, 0], ["O", "4d", 0.1514, 0.8471, 0.25], ["O", "4d", 0.4102, 0.4451, 0.25]], "relaxed_in": "r²SCAN", "starting_structure": "a measured one from the Crystallography Open Database"}, "values": {"band_gap_eV": 4.71, "gap_type": "indirect", "valence_top_at": "near k = (0.5, 0, 0.36)", "conduction_bottom_at": "zone-boundary point k = (0.5, 0, 0)", "least_direct_gap_eV": 4.75, "least_direct_gap_at": "zone-boundary point k = (0.5, 0, 0)", "band_gap_with_spin_orbit_eV": 4.7}, "measured": ["Measured: optical gap 3.37 eV (powder, indirect, Tauc plot).", "Measured: optical gap 3.4 eV (absorption edge, approximate)."], "ground_state": {"method": "r²SCAN", "program": "dft", "energy_above_hull_meV_per_atom": 0, "band_gap_eV": 3.49, "magnetic_order": "none"}, "notes_on_the_results": {"notes": ["The gap with spin–orbit coupling is HSE06's, less the 0.01 eV that the coupling takes from the gap in r²SCAN on this structure.", "The remaining notes are on the crystal's structure and ground state.", "Learned potentials relaxed some other structures of this formula and put them higher, and DFT didn't calculate them, so one may still be lower."], "on_the_method": {"known_error": "In our tests on 35 oxides of early transition metals to which it gave over 4 eV, HSE06's gap was always wider than the measured one, mostly an edge of absorption, by 1.0 eV on average."}}, "run_times": {"this_property": ["HSE06 single point with band energies (20 atoms, 18 k-points, bands at 7 k-points): 16 s on 16 vCPUs (AMD EPYC).", "r²SCAN+SOC single point with band energies (20 atoms, 24 k-points, with a search for the band edges over many further k-points): 19 s on 16 vCPUs (Intel Xeon).", "Together these used 9.3 vCPU-minutes.", "Of these, the runs added for a study of the band edges with spin–orbit coupling (methods run: r²SCAN+SOC) used 5.1 vCPU-minutes.", "A calculation may also rest on runs that weren't added for it."]}}